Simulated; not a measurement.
{"formula": "ZnAs2O4", "space_group": "P2_1/c", "property": "point defect", "of": {"defect": "As on Zn's site"}, "method": {"name": "HSE06 supercell at one k-point, with the atoms held where r²SCAN+rVV10 left them after a search in PBEsol, and corrected for its size", "program": "VASP 6.6.1, with our DFT code for the band gap and the permittivities, and pydefect 0.10.1 for the correction", "known_error": "This sort of defect wasn't checked systematically, but donors' levels deeper than 0.1 eV were 0.3 eV from measured ones on average, and anion vacancies' 0.5 eV."}, "notes": ["Charges from +3 to −1 were calculated, in a supercell of 112 atoms whose images lie 10.0 Å apart. There, at one mean-value k-point, away from Γ, VASP relaxed 16 defect structures with PBEsol, and then, with r²SCAN+rVV10, the best at each charge that the defect held. A relaxation stops, often at its first step in the second functional, once it is predicted to gain under 4 meV more in the first or 8 meV in the second, and that gain is counted. One that runs out of steps may have up to 50 meV left. The size correction (after Kumagai and Oba) uses a static permittivity of 6.7 to 9.8 by axis.", "Only the nearest neighbours are listed, so longer bonds may be left out.", "The remaining notes are on the crystal's structure and ground state.", "The gap in r²SCAN+rVV10 is typically 20 to 30% too narrow, by our tests."], "caution": "Some of these results are doubtful; see the notes after them.", "structure": {"cell": {"a": 4.531, "b": 4.989, "c": 17.469, "beta": 91.07}, "sites": [["Zn", "4e", 0.2452, 0.0122, 0.2487], ["As", "4e", 0.0094, 0.7267, 0.0906], ["As", "4e", 0.4926, 0.7175, 0.9068], ["O", "4e", 0.0093, 0.2346, 0.8091], ["O", "4e", 0.1097, 0.6204, 0.9117], ["O", "4e", 0.3915, 0.6295, 0.0836], ["O", "4e", 0.496, 0.2372, 0.6936]], "relaxed_in": "r²SCAN+rVV10", "starting_structure": "a measured one from the Crystallography Open Database"}, "values": {"host_band_gap_eV": 4.84, "stable_charges": null, "transition_levels": [{"charges": "+3/+1", "above_valence_band_eV": null, "below_conduction_band_eV": null}, {"charges": "+1/0", "above_valence_band_eV": 3.12, "below_conduction_band_eV": 1.72}, {"charges": "0/-1", "above_valence_band_eV": 3.48, "below_conduction_band_eV": 1.36}]}, "ground_state": {"method": "r²SCAN+rVV10", "program": "our DFT code", "energy_above_hull_meV_per_atom": 0, "magnetic_order": "none"}, "notes_on_the_results": {"notes": ["VASP then ran HSE06 on five of the defect's structures and on the perfect cell, with the atoms held. Those are the states that were stable in r²SCAN or might become so, and the hybrid hasn't tested any other charge. The valence-band top is the perfect cell's highest level, moved by r²SCAN's step from its k-point to the true top, and the gap of 4.8 eV is HSE06's by our DFT code.", "The study in r²SCAN has these doubts. At a charge of +3, but for the move of the valence-band top to HSE06's, holes are bound hardly more deeply than in the perfect crystal, if at all, and may lie on the host. So that charge isn't counted. Whether a charge more positive than +1 is stable isn't known, since that turns on an energy that this method can't give. The hybrid ran only on its structures, so a level beside a charge of +3 isn't settled here either.", "As the Fermi level rises through the gap, the defect's charge seems to go from +3 to +1, then 0, then −1. (+3/+1) isn't settled, and came out 0.99 eV above the valence-band top and 3.85 eV below the conduction-band bottom. It takes more than one electron at once (negative U), and there the charge +2 lies 0.62 eV higher. (+1/0) lies 3.12 eV above the valence-band top and 1.72 eV below the conduction-band bottom. (0/−1) lies 3.48 eV above the valence-band top and 1.36 eV below the conduction-band bottom.", "Counting from the valence-band top, the study from r²SCAN+rVV10's energies, in the same gap, has (+3/+1) at 0.89 eV; (+1/0) at 3.01 eV; (0/−1) at 3.33 eV. Not all of that study's levels are settled.", "At a charge of +3, it has 4 O at 1.70 to 1.74 Å, where Zn had 4 O at 1.96 Å. At a charge of +1, it has 3 O at 1.87 Å, where Zn had 4 O at 1.96 Å (of which 1 O is now 2.57 Å away), and one O atom has moved 0.8 Å away from the defect's site. At a charge of 0, with one unpaired electron and 68% of the atoms' spin on one As, it has 3 O at 1.89 to 2.23 Å, where Zn had 4 O at 1.96 Å (of which 1 O is now 2.78 Å away), and lies 0.4 Å off the site. At a charge of −1, it has 3 O at 1.96 to 2.19 Å, where Zn had 4 O at 1.96 Å (of which 1 O is now 3.05 Å away), and lies 0.6 Å off the site, and one O atom has moved 0.9 Å away from the defect's site.", "HSE06 often makes so wide a gap too narrow, by a few tenths of an eV or, in the widest, by over 2 eV, so levels may lie further from one edge or both than is given, and one just inside the true gap may be missed.", "The remaining notes are on the crystal's structure and ground state.", "An estimate puts this formula's other structure higher. It rests on a stored DFT result in our DFT code's r²SCAN+D4, shifted by a fit to the scale of our DFT code's r²SCAN+rVV10. Only the shift depends on a structure that a learned potential relaxed."]}, "run_times": {"this_property": ["Our DFT code, r²SCAN single point, 2 runs (28 atoms): 12 s (24 k-points) and 58 s (96 k-points) on 4 vCPUs (Intel Xeon).", "Our DFT code, r²SCAN single point with band energies, 4 runs (28 atoms): from 17 s (50 k-points, bands at 4 k-points) to 98 s (24 k-points, bands at 32 k-points) on 4 vCPUs, summing to 4.3 min.", "Our DFT code, HSE06 single point with band energies (28 atoms, 18 k-points, bands at 2 k-points): 3.2 min on 16 vCPUs (Intel Xeon Platinum 8124M).", "Our DFT code, r²SCAN DFPT Γ-point phonons, permittivity and Born charges with their ground state (28 atoms, 24 k-points, further k-points of its own for the field's response): 3.6 min on 4 vCPUs (AMD EPYC).", "pydefect, finite-size charge corrections, 21 runs: 2 to 4 s each on 4 vCPUs (AMD EPYC), summing to 70 s.", "Its runs, timed or not, include those on the perfect crystal, and the semilocal search for the defect's structures."]}}